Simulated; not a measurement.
{"formula": "Cs2InPu3O12", "space_group": "R-3m", "property": "refractive index and optical absorption", "method": {"name": "r²SCAN by independent particles, moved to HSE06's gap, without excitons, local fields, phonons or spin–orbit coupling", "program": "dft", "known_error": "We have no test on magnets, and in our tests on 54 other crystals with direct gaps over 1.2 eV, it missed the refractive index measured below the gap by 3% on average."}, "notes": ["Spin–orbit coupling, which is left out, splits a partly filled f shell, and may change the gap and this spectrum markedly.", "The onsets share the error of HSE06's gap. We have no test on such magnets, and in our tests on four magnetic dioxides of actinides HSE06 missed the measured gap by 0.3 eV on average.", "Coordinates of k are in the reciprocal axes of the conventional cell.", "The remaining notes are on the crystal's structure and ground state.", "A partly filled 5f shell has several states in r²SCAN, and a calculation can end in one that is up to 0.1 eV per atom above the lowest, with another gap and another ranking of the magnetic orders.", "r²SCAN puts the filled 5f levels of plutonium too high and the empty ones too low, so the real gap may be much wider than r²SCAN's, as it was by 1.5 to 2 eV in our tests of three dioxides.", "With spin–orbit coupling a gap in r²SCAN is usually too narrow, so it needn't be nearer the real one than the gap without.", "r²SCAN can choose the wrong magnetic order, or give one to a crystal that really has none."], "caution": "Some of these results are doubtful; see the notes after them.", "structure": {"cell": {"a": 7.909, "c": 18.114}, "sites": [["Cs", "6c", 0, 0, 0.3767], ["In", "3a", 0, 0, 0], ["Pu", "9d", 0.5, 0, 0.5], ["O", "18h", 0.1267, 0.8733, 0.1875], ["O", "18h", 0.1311, 0.8689, 0.9354]], "relaxed_in": "r²SCAN", "starting_structure": "a calculated one from the Alexandria database"}, "values": {"refractive_index_at_long_wavelengths": 2.19, "electronic_permittivity": 4.82, "refractive_index_at_589_nm": 2.64, "refractive_index_at_589_nm_by_polarisation": {"across c": 2.82, "along c": 2.24}, "birefringence_at_long_wavelengths": 0.19, "birefringence_at_589_nm": 0.919, "abbe_number": null, "onset_of_direct_absorption_at_1_per_μm_eV": 2.13, "onset_above_band_gap_eV": 0.06, "onset_of_direct_absorption_at_10_per_μm_eV": 2.27, "direct_absorption_at_589_nm_per_μm": 0.4, "efficiency_of_an_ideal_solar_cell_0.5_μm_thick_by_direct_absorption_percent": 19.4}, "ground_state": {"method": "r²SCAN", "program": "dft", "energy_above_hull_meV_per_atom": 54, "magnetic_order": "ferromagnetic", "kind_of_order_is_decided_in_this_method": false}, "notes_on_the_results": {"notes": ["Every transition is moved up by 1.27 eV, which makes the least direct gap 2.07 eV, as in HSE06. That is also its band gap.", "The transition across r²SCAN's least direct gap, at the zone-boundary point k = (0, 0, 1.5), is forbidden or nearly so: its Kane energy 2|p|²/m is under 0.01 eV. No transition at that point up to 3.0 eV higher has a mean Kane energy of 1 eV.", "Some polarisation reaches 1 per μm at 2.11 eV, and at 3.10 eV all of them do, a spread of 1.00 eV. By axis, it is first reached at 2.12 eV across c and 2.50 eV along c.", "Up to 9 eV, the mean ε₂, smoothed by 0.1 eV, has peaks of 2.7 at 2.4 eV, 4.1 at 3.9 eV and 4.5 at 6.9 eV.", "Light of 589 nm lies above the direct gap, so the index there is the real part of a complex one, which we haven't tested and which can change fast with the wavelength. The mean index doesn't rise from 656 nm to 486, where it is 2.42 and 2.19, so it has no Abbe number.", "Sunlight (AM1.5G) offers 13.1 mA/cm² above the band gap of 2.07 eV, of which a film 500 nm thick on a mirror, with no reflection at its front, absorbs 11.9. With only the radiative loss of a perfect absorber with that gap, a film's efficiency would be 19.4%. That is as uncertain as the absorption near the edge.", "The shift exceeds the gap that it corrects, so the strength of the absorption near the edge is uncertain. Where that absorption is strong, the index is uncertain too, even at long wavelengths. In a magnet one shift for all transitions is crude, and those within an ion's own shell, which colour many such crystals, are missing. Its magnetic order, with its orbitals, has less symmetry than the given structure, and so adds to any difference between polarisations. Domains, or warmth, would average that part out. With Pu, spin–orbit coupling could lower the edge by anything from almost nothing to about 1.2 eV, and no value from this spectrum is corrected for that. If p, d or f levels of Pu form a band edge, spin–orbit coupling mixes them, which can brighten a weak or forbidden transition, though not one that parity forbids, and can shrink the spread between polarisations. r²SCAN misplaces the f levels of Pu, so the transitions from or to them are unreliable.", "The order of its spins splits polarisations that the given structure makes alike, so the spread of the onsets is unsure, and the birefringence may owe something to that order.", "The remaining notes are on the crystal's structure and ground state.", "The ground state's moments on plutonium are the spins alone, without the orbital moments that spin–orbit coupling brings. The real moments on plutonium, and their order, may be quite different, or they may vanish.", "The magnetic order is undecided, since an order that lay near or below parallel spins in rougher runs has no final run on this structure.", "A distortion to a lower symmetry strains the crystal by up to 0.6% and shifts atoms by up to 0.09 Å, which is averaged out in the structure that is given."]}, "run_times": {"this_property": ["HSE06 single point with band energies, 2 runs (18 atoms, 3×3×3 k-mesh, bands at 7 k-points, spin-polarised): 8.6 to 19 min each on 16 vCPUs (Intel Xeon).", "PBEsol+U single point, 2 runs (18 atoms, 2×2×2 k-mesh, spin-polarised): 23 to 35 s each on 4 vCPUs (Intel Xeon).", "PBEsol+U search for the lowest filling of the orbitals (18 atoms, 2×2×2 k-mesh, spin-polarised, light settings): 1.9 min on 4 vCPUs (Intel Xeon).", "r²SCAN single point with independent-particle optics, 2 runs (18 atoms, 5×5×5 k-mesh, spin-polarised): 2.1 min (1 k-point for the optics, 61 empty bands) and 18 min (101 empty bands, k·p interpolation between the k-points) on 16 vCPUs (Intel Xeon).", "Together these used 13 vCPU-hours."]}}